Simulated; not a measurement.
{"formula": "ErWC2", "space_group": "Pnma", "property": "Seebeck coefficient against doping and temperature", "of": {"carriers": "electrons"}, "method": {"name": "Boltzmann equation at a constant relaxation time, on HSE06's bands without spin–orbit coupling, as our own script fitted them to its levels and r²SCAN's", "program": "Our DFT code and BoltzTraP2 26.3.1", "known_error": "In our tests on five undoped semimetals at 300 K, it had the wrong sign in two, and missed the measured coefficients by 8 to 79 μV/K, while it gave another, Fe₂VAl, a false gap of about 1 eV. In later tests with our DFT code on ScAs and WSi₂, whose bands overlap by over 1 eV, it had the right signs, and missed their small coefficients by up to 7 μV/K. Our only test on a doped crystal whose bands overlap by over 0.1 eV in r²SCAN was Cu₃SbSe₄, which is really a semiconductor, and there it missed measured coefficients by up to 370 μV/K. Those tests were with spin–orbit coupling."}, "notes": ["Each mass is that of one parabolic band with as many electrons and the same conductivity or Seebeck coefficient. Those are of the electrons alone, and count the undoped crystal's own among them.", "The values without an axis are for grains of all orientations side by side.", "While one sign of carrier conducts, the coefficient depends on how the relaxation time changes with energy, and not on its length. The second set of values has scattering in proportion to the density of states, which in doped crystals missed measurements by more, nearly always falling short, and sometimes had the wrong sign. Among undoped semimetals it had the measured sign in CoSi, NbP, NbAs, TaAs and ScAs, but on r²SCAN's bands not in Fe₂VAl.", "Doping only moves the Fermi level in the static crystal's bands, which is crude at 10²¹ per cm³. Phonon drag and polarons are left out, and whether the crystal can be so doped or so heated isn't calculated.", "The remaining notes are on the crystal's structure and ground state.", "Er is calculated as trivalent, with its 4f electrons held in the core, so their moment and levels are left out. Its PAW file is pslibrary's, regenerated with an added f projector that was set by agreement with VASP.", "The ground state's values with spin–orbit coupling are our DFT code's without it, plus the changes that VASP finds in r²SCAN, since our DFT code can't add it with our PAW files that hold 4f electrons in the core."], "caution": "Some of these results are doubtful; see the notes after them.", "structure": {"cell": {"a": 5.68, "b": 3.338, "c": 10.725}, "sites": [["Er", "4c", 0.0866, 0.25, 0.1372], ["W", "4c", 0.4011, 0.25, 0.8891], ["C", "4c", 0.1586, 0.25, 0.7529], ["C", "4c", 0.2259, 0.25, 0.4848]], "relaxed_in": "r²SCAN", "starting_structure": "a calculated one from the Materials Project"}, "values": {"seebeck_coefficient_microvolt_per_K": null}, "ground_state": {"method": "r²SCAN", "program": "our DFT code", "energy_above_hull_meV_per_atom": 0, "magnetic_order_without_4f_moments": "none"}, "notes_on_the_results": {"notes": ["The interpolation misses further points by about 15 meV, which is more than our check allows. So the figures are only a guide, and aren't counted as this crystal's values.", "The bands are r²SCAN's, corrected by a fit to HSE06's own levels at 79 k-points. Near the edges the fit misses a point that is left out of it by about 10 meV, on average.", "The bands have an overlap of 0.96 eV, against an overlap of 0.79 eV in r²SCAN. A narrow gap or an overlap can change much with the method, and these results with it. The 4f electrons of Er are held in the core. That leaves out their moments, which would scatter the carriers, and their levels, which may lie in the gap and trap them.", "Within 0.3 eV of their bottom, the conduction bands have minima at a point near k = (0, 0.29, 0.22) (4 valleys) and at a point near k = (0, 0.35, 0) (2 valleys, 0.02 eV higher). Here k is in the reciprocal axes of the conventional cell. Valleys with a barrier of under 15 meV between them count as one.", "These bands leave out spin–orbit coupling, which our DFT code can't give with the PAW files that we made to hold 4f in the core. It would change the coefficient wherever it splits or moves a band's edge. In VASP's r²SCAN, the bands have an overlap of 0.72 eV with it, and an overlap of 0.73 eV without.", "BoltzTraP2 interpolated the bands from 810 k-points that symmetry leaves distinct, and misses further points in and around the overlap by about 15 meV.", "If the real crystal has a gap, even HSE06 may leave it too narrow or closed, since the structure was relaxed without one, which can move the bonds that set it.", "The undoped crystal's own electrons and holes change the coefficient by 10 μV/K or more up to 10²¹ per cm³ at 300 K, up to 10²¹ at 600 K and up to 10²¹ at 900 K, and the second set's often at heavier doping and lower temperature too. Those values hang on the overlap, and on giving electrons and holes the same relaxation time.", "The undoped values hang on the overlap, and the coefficient above all on the assumption that electrons and holes have the same relaxation time. At 300, 600 and 900 K the two sets disagree even in its sign, so the bands alone don't settle it.", "The highest power factor is sought among the dopings of 10¹⁷ to 10²¹ per cm³ that give the coefficient the carriers' own sign, and leave the Fermi level within 0.5 eV of the overlap. At 300, 600 and 900 K it is still rising at one of those limits. At 300, 600 and 900 K its coefficient is under 100 μV/K in size, so the carriers' own conduction of heat would leave a poor thermoelectric."]}, "run_times": {"this_property": ["Our DFT code, r²SCAN single point with band energies, 10 runs (16 atoms, 270 k-points): from 10 s (bands at 12 k-points) to 27 s (bands at 129 k-points) on 16 vCPUs (Intel Xeon), summing to 2.8 min.", "Our DFT code, r²SCAN single point with band energies (16 atoms, 270 k-points, bands at 8 k-points): 22 s on 4 vCPUs (Intel Xeon).", "Gaussian-process model of a hybrid's correction to the bands, 4 runs: 2 s each on 4 vCPUs (AMD EPYC), summing to 8 s.", "Our DFT code, HSE06 single point with band energies, 3 runs (16 atoms, 30 k-points, light settings): from 3.9 min to 8.8 min (both of those: bands at 20 k-points) on 16 vCPUs (Intel Xeon), summing to 21 min.", "BoltzTraP2, band interpolation and Boltzmann transport (16 atoms, 12 bands, 810 irreducible k-points): 24 s on 4 vCPUs (AMD EPYC).", "BoltzTraP2, band interpolation and search for valleys (16 atoms, 12 bands, 810 irreducible k-points): 18 s on 4 vCPUs (AMD EPYC).", "Together these used 6.5 vCPU-hours."]}}